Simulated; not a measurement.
{"formula": "Zn12Bi", "space_group": "I4/mmm", "property": "relaxed structure and formation energy", "method": {"name": "r²SCAN", "program": "dft", "known_error": "On alloys and other crystals with few anions or none in our tests, it missed measured formation enthalpies by 0.05 eV per atom and volumes by 1.5% on average. Its competing phases and elements may have used any of our builds. Put on one zero, their energies agreed within 0.13 meV per atom in nine of ten, but about one magnetic run in fifty ended in another state."}, "notes": ["A learned potential took the relaxation's first steps, and DFT finished it. No distortion of lower symmetry was looked for, except any that an order of spins or orbitals brings, so the crystal may be unstable against one.", "The values with spin–orbit coupling rest on a further run, with no atom moved. All the others leave it out.", "The hull is built from a list of measured and predicted phases of these elements, in the same method. Most of those were relaxed by a learned potential and then loosely by DFT, which in a few left the potential's cell as it was.", "Without spin–orbit coupling, which lowers free atoms of Tl, Pb, Bi and Po, the cohesive energy is too high.", "The states at the Fermi level are averaged over about 0.1 eV.", "A label such as Zn1 counts that element's sites, in the structure's order.", "The formation energy is relative to hcp Zn and rhombohedral Bi.", "Our list of phases has no other structure of this formula, so none was compared."], "structure": {"cell": {"a": 8.927, "c": 5.167}, "sites": [["Zn", "8f", 0.25, 0.25, 0.25], ["Zn", "8i", 0.3551, 0, 0], ["Zn", "8j", 0.2695, 0.5, 0], ["Bi", "2a", 0, 0, 0]], "relaxed_in": "r²SCAN", "before_relaxation": {"source": "a calculated one from the Alexandria database", "space_group": "I4/mmm", "cell": {"a": 8.935, "c": 5.435}, "sites": [["Zn", "8f", 0.25, 0.25, 0.25], ["Zn", "8i", 0.3533, 0, 0], ["Zn", "8j", 0.2715, 0.5, 0], ["Bi", "2a", 0, 0, 0]]}}, "values": {"formation_energy_eV_per_atom": 0.095, "energy_above_hull_meV_per_atom": 95, "cohesive_energy_eV_per_atom": 1.44, "band_gap_eV": 0.0, "states_at_fermi_level_per_eV_per_atom": 0.3, "unenhanced_sommerfeld_coefficient_mJ_per_K2_per_mol_of_atoms": 0.72, "density_g_per_cm3": 8.01, "volume_Å3_per_atom": 15.84, "magnetic_order": "none", "formation_energy_with_spin_orbit_eV_per_atom": 0.104, "band_gap_with_spin_orbit_eV": 0.0, "states_at_fermi_level_with_spin_orbit_per_eV_per_atom": 0.31, "dimensions_of_bonding": 3, "is_polar": false, "nearest_neighbours_Å": {"Zn–Zn": 2.58, "Zn–Bi": 3.17}, "neighbours": {"Zn1": "10 Zn (6 at 2.58 and 4 at 2.74 Å) and 2 Bi at 3.41 Å [icosahedron]", "Zn2": "13 Zn (9 at 2.59 to 2.81 and 4 at 3.17 Å) and 1 Bi at 3.17 Å", "Zn3": "10 Zn at 2.58 to 2.91 Å and 2 Bi at 3.30 Å [distorted icosahedron]", "Bi": "20 Zn (4 at 3.17, 8 at 3.30 and 8 at 3.41 Å)"}, "lowest_mixture_of_other_formulas": [{"formula": "Zn", "share_of_atoms": 0.923}, {"formula": "Bi", "share_of_atoms": 0.077}], "energy_above_that_mixture_meV_per_atom": 95}, "notes_on_the_results": {"notes": ["No lower state came from starting with parallel spins."]}, "run_times": {"relaxation_and_ground_state": ["The learned potential PET-MAD, first guess at the structure, which DFT may not use (13 atoms): 12 s on 4 vCPUs (AMD EPYC).", "r²SCAN single point, 4 runs (13 atoms): from 15 s (160 k-points, light settings) to 31 s (160 k-points, spin-polarised, light settings) on 4 vCPUs (Intel Xeon), summing to 96 s.", "r²SCAN relaxation, 3 runs (13 atoms): from 6 s (180 k-points, 4 steps) to 15 s (500 k-points, 5 steps) on 16 vCPUs (AMD EPYC), summing to 34 s.", "r²SCAN single point with band energies (13 atoms, 256 k-points, bands at 140 k-points): 13 s on 16 vCPUs (AMD EPYC).", "r²SCAN single point with density of states (13 atoms, 6×6×6 k-mesh, 12×12×12 k-mesh for the density of states): 11 s on 16 vCPUs (AMD EPYC).", "r²SCAN+SOC single point with density of states (13 atoms, 6×6×6 k-mesh, 12×12×12 k-mesh for the density of states): 37 s on 16 vCPUs (AMD EPYC).", "Together these used 33 vCPU-minutes."]}}